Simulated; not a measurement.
{"formula": "C38H20F12N4O4Pd2", "space_group": "P-1", "property": "Bader charges", "method": {"name": "r²SCAN+rVV10, with Bader's analysis of the density", "program": "our DFT code", "known_error": "In our tests on over 100 crystals, our DFT code's and VASP's mean charges of an element differed by 0.01 e in the median, and by about 0.3 e at most, in perchlorates, where our DFT code's match a calculation with all the electrons."}, "notes": ["Sites are numbered by element in the order of the structure's list, and are given only where an element's atoms differ by 0.05 e or more.", "A Bader charge is not an oxidation state: in a salt it's usually smaller, and in an alloy it also counts how the atoms share the space.", "Our own script averages the atoms' charges, and gives any maximum of the density on a bond between two like atoms of a non-metal or metalloid to those atoms."], "caution": "The crystal's structure or ground state is in some doubt; see the notes after the results.", "values": {"mean_charges_e": {"N": -1.23, "H": 0.07, "Pd": 0.9, "C": 0.38, "O": -1.13, "F": -0.67}, "charges_of_unlike_sites_e": {"H1": 0.07, "H2": 0.06, "H3": 0.06, "H4": 0.05, "H5": 0.12, "H6": 0.05, "H7": 0.07, "H8": 0.05, "H9": 0.06, "H10": 0.07, "C1": -0.03, "C2": 1.91, "C3": -0.02, "C4": 0.51, "C5": 0.35, "C6": 0.86, "C7": 0.64, "C8": -0.03, "C9": 0.02, "C10": 0.85, "C11": -0.02, "C12": -0.01, "C13": 1.89, "C14": -0.03, "C15": 0.41, "C16": -0.02, "C17": -0.04, "C18": -0.03, "C19": 0.0}, "mean_basin_volumes_Å3": {"N": 12.1, "H": 6.3, "Pd": 18.0, "C": 9.3, "O": 14.3, "F": 15.3}}, "structure": {"cell": {"a": 5.173, "b": 10.672, "c": 15.809, "alpha": 79.49, "beta": 88.18, "gamma": 77.45}, "sites": [["N", "2i", 0.0566, 0.1969, 0.376], ["N", "2i", 0.211, 0.0152, 0.5878], ["H", "2i", 0.1501, 0.3565, 0.6833], ["H", "2i", 0.2305, 0.5691, 0.6092], ["H", "2i", 0.1811, 0.7713, 0.3288], ["H", "2i", 0.2323, 0.6507, 0.2172], ["H", "2i", 0.2368, 0.88, 0.9732], ["H", "2i", 0.2888, 0.6003, 0.4581], ["H", "2i", 0.3897, 0.3818, 0.4342], ["H", "2i", 0.4376, 0.2323, 0.2656], ["H", "2i", 0.4049, 0.9548, 0.3001], ["H", "2i", 0.5275, 0.4453, 0.1928], ["Pd", "2i", 0.1085, 0.9043, 0.6937], ["C", "2i", 0.0183, 0.4459, 0.6943], ["C", "2i", 0.0434, 0.6753, 0.9456], ["C", "2i", 0.0654, 0.5651, 0.6526], ["C", "2i", 0.0811, 0.0381, 0.511], ["C", "2i", 0.1017, 0.3196, 0.3333], ["C", "2i", 0.1016, 0.7892, 0.8783], ["C", "2i", 0.1329, 0.1558, 0.4568], ["C", "2i", 0.1951, 0.558, 0.2501], ["C", "2i", 0.1992, 0.8872, 0.9056], ["C", "2i", 0.2405, 0.9961, 0.8481], ["C", "2i", 0.3001, 0.2056, 0.5082], ["C", "2i", 0.3124, 0.3235, 0.2766], ["C", "2i", 0.3458, 0.1009, 0.8828], ["C", "2i", 0.3331, 0.7759, 0.373], ["C", "2i", 0.3511, 0.1125, 0.5857], ["C", "2i", 0.3608, 0.4426, 0.2358], ["C", "2i", 0.3915, 0.6801, 0.447], ["C", "2i", 0.4283, 0.3101, 0.4927], ["C", "2i", 0.4591, 0.8796, 0.3561], ["O", "2i", 0.0452, 0.7799, 0.8032], ["O", "2i", 0.2112, 0.0225, 0.7675], ["F", "2i", 0.1316, 0.675, 0.0243], ["F", "2i", 0.1564, 0.5609, 0.9232], ["F", "2i", 0.219, 0.3176, 0.0501], ["F", "2i", 0.2426, 0.22, 0.8404], ["F", "2i", 0.2962, 0.099, 0.9666], ["F", "2i", 0.3883, 0.9196, 0.1272]], "relaxed_in": "r²SCAN+rVV10", "starting_structure": "a measured one from the Crystallography Open Database"}, "ground_state": {"method": "r²SCAN+rVV10", "program": "our DFT code", "energy_above_hull_meV_per_atom": 314, "magnetic_order": "none"}, "notes_on_the_results": {"notes": ["The basins leave out 4% of the cell, where the density is under 0.001 electrons per bohr³.", "The remaining notes are on the crystal's structure and ground state.", "In our tests on crystals of molecules, so narrow a gap in r²SCAN+rVV10 was typically 25 to 40% narrower than HSE06's."]}, "run_times": {"this_property": ["Our DFT code, r²SCAN+rVV10 single point with Bader charges (80 atoms, 56 k-points): 2.1 min on 16 vCPUs (Intel Xeon)."]}}